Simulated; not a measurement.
{"formula": "ZnGa6Sn", "space_group": "P4/mmm", "property": "electric field gradients and quadrupole couplings", "method": {"name": "r²SCAN", "program": "dft", "known_error": "In our tests on 74 crystals, 83 quadrupole couplings of various elements lay typically 10% from the measured ones, and within 25% four times in five, though small ones can be far off."}, "notes": ["Spin–orbit coupling is left out, which can move the gradients at and beside Sn. In our tests it moved some heavy elements' by next to nothing, and Bi's in Bi₂Se₃ by over half.", "The remaining notes are on the crystal's structure and ground state.", "r²SCAN puts grey tin, the reference for Sn, about 0.1 eV per atom too far below white tin, the metal (against the real difference in Mehl et al., arXiv:2010.07168). So a metal's formation energy can be about 0.1 eV too high for each Sn atom, as our fit to measured intermetallics also finds, with a wide scatter. That changes its energy above the hull only where elemental Sn is a competing phase."], "caution": "Some of these results are doubtful; see the notes after them.", "values": {"sites": null}, "structure": {"cell": {"a": 4.193, "c": 8.542}, "sites": [["Zn", "1a", 0, 0, 0], ["Ga", "1c", 0.5, 0.5, 0], ["Ga", "1d", 0.5, 0.5, 0.5], ["Ga", "4i", 0, 0.5, 0.227], ["Sn", "1b", 0, 0, 0.5]], "relaxed_in": "r²SCAN", "starting_structure": "a calculated one from the Alexandria database"}, "ground_state": {"method": "r²SCAN", "program": "dft", "energy_above_hull_meV_per_atom": 171, "magnetic_order": "none"}, "notes_on_the_results": {"notes": ["The gradients are for atoms at rest. Vzz is the tensor's principal value of largest size, in 10²¹ V/m², and η its asymmetry. C_Q is the size of eQVzz/h, for ⁶⁹Ga, which has spin 3/2 and Q = +171 mb (Stone, IAEA, INDC(NDS)-0833, 2021). A site's number counts its element's sites in the structure's order. None is given as a value, since a gradient at Ga didn't settle.", "The gradient at Ga1 didn't settle, since its Vzz of about −0.04 changes by 0.04 on a coarser mesh of k-points.", "At Ga2, Vzz = +2.77 along c and η = 0, so ⁶⁹Ga has C_Q = 11.5 MHz and its NQR line at 5.73 MHz.", "At Ga3, Vzz = −0.42 at right angles to c and η = 0.24, so ⁶⁹Ga has C_Q = 1.74 MHz and its NQR line at 0.876 MHz. A coarser mesh of k-points changes it by 12%.", "By Löwdin's projections, Ga2's p orbital along the axis of Vzz holds 0.53 electrons, and the two across it 0.60 each on average; Ga3's p orbital along the axis of Vzz holds 0.67 electrons, and the two across it 0.62 each on average. These counts move charge from anions to cations, so they compare only between sites with like neighbours, and to about 0.03 electron. In our tests an imbalance of under 0.2 electron followed the gradient poorly.", "Vzz at other sites: Zn −0.25, Sn +4.02.", "At another element's site that isn't called unsure, a coarser mesh of k-points may change the gradient by up to a quarter, or by 0.04 × 10²¹ V/m² where it is small.", "The remaining notes are on the crystal's structure and ground state.", "Started from a learned potential's guess instead, DFT relaxes the crystal into another form, with space group P4/mmm and 18.79 Å³ per atom, which is 4 meV per atom lower."]}, "run_times": {"this_property": ["r²SCAN single point with electric field gradients (8 atoms, 2,700 k-points): 9 s on 16 vCPUs (AMD EPYC).", "r²SCAN single point with electric field gradients (8 atoms, 1,210 k-points): 43 s on 4 vCPUs (Intel Xeon).", "r²SCAN single point (8 atoms, 576 k-points): 43 s on 4 vCPUs (Intel Xeon).", "Together these used 8.1 vCPU-minutes."]}}